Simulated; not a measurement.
{"step": "Hf(CH3O)(MeCp)2(CH3)(NH3)* → Hf(CH3O)(MeCp)2(CH3)(NH2)* + H*", "abbreviations": {"MeCp": "methylcyclopentadienyl, C6H7"}, "face": "HfN(100)", "about": "Part of a network of reactions for the thermal atomic layer deposition of HfN on itself. The slab was cut from the crystal at rev-vdW-DF2's lattice (a = 4.529 Å), and is 6.9 Å thick, with its lowest 50% of atoms held and Hf and N outermost. In rev-vdW-DF2 it had the lowest surface energy of 6 endings with the film's own formula, of 6 low-index faces that aren't polar, each in its smallest cell. In rev-vdW-DF2's tests of this slab with Cl, CO and an adatom, a finer k-mesh than the energies' moved an energy of adsorption by up to 0.02 eV (1.1%), a wider cell (where the site was the same) by 0.01 eV (0.6%), and more held layers by 0.07 eV (3.0%), where the percentages are of those energies' mean size. Its low work function can bring the program's warning of density in the vacuum, but 7.5 Å more vacuum moved the energies of NH₃, NH₂ and Br by at most 0.001 eV (0.1% of their binding). Vibrations are taken on a rigid slab, so by the reduced mass the stretch of a bond to one of its N, other than H's, can be a quarter or more too low.", "method": "Plane-wave PAW DFT in our DFT code. rev-vdW-DF2 made the structures and vibrations, from starts that learned potentials proposed, and r²SCAN+rVV10, optB88-vdW and RPBE are single points on those structures. optB88-vdW is close kin to rev-vdW-DF2, so their agreement shows little, and RPBE has no dispersion, so it binds large fragments too weakly. A star marks what is adsorbed. Each fragment is alone in its cell on a clean face, where a film that grows is crowded and rough. Energies are electronic, with no zero-point energy unless they say so. The slab is Hf60N60, with its lowest 60 atoms held, in a cell of 1.54 nm² by 27.5 Å, with a dipole correction. Its k-mesh is 2×2 shifted for structures and 3×3 shifted for energies, which are extrapolated from a Gaussian smearing of 0.2 eV. Each energy had a search for lower electronic states. rev-vdW-DF2's also tested for a magnet, and the other methods have spin only where it found one. Wavenumbers are with the slab held still, so by the reduced mass the stretch of a bond to one of its atoms is too low, by up to about half where that atom is much the lighter. Reactants and products are each at their lowest found, and apart, from runs that aren't among those timed here. Atoms count as bonded within 1.22 times the sum of their covalent radii plus 0.1 Å, and hollows of different stacking aren't told apart.", "search": "The learned potential PET-MAD began 18 scans and 40 guesses with the bonds half made, and refined the lowest, which it also tried at 24 other places. Another learned potential climbed from 32 copies of the lowest tops. A second search began from a low pose of Hf(CH3O)(MeCp)2(CH3)(NH3)* that DFT had relaxed, and DFT also tried pulling that apart. DFT tried 2 of the lowest paths, and a lower one may exist. Moves between sites and conformers are taken to be faster than the step. One calculator jumped between all these structures, which is the likely cause of any warning on its trajectory's energy.", "known_errors": ["Against 15 barriers of small molecules on Ru, Rh, Ir and NiAl, derived from measurements (three are those of functionals that match molecular beams, one of them RPBE), the mean absolute error was 0.41 eV (46% of the mean size) in rev-vdW-DF2, 0.50 (55%) in r²SCAN+rVV10, 0.35 (39%) in optB88-vdW and 0.16 (18%) in RPBE. On average rev-vdW-DF2 put the 7 from the gas 0.56 eV (77%) too low, the 5 splittings on the surface 0.29 eV (31%) too low and the 3 recombinations 0.28 eV (22%) too high. In rev-vdW-DF2, 29 differences between them of over 0.2 eV (0.87 on average) were 58% off, and 86% had the right sign. So rev-vdW-DF2 missed our pass mark (0.2 eV and 25%, with differences under 50% off and 85% right in sign). RPBE met it. Trends between faces are barely tested. No measured case had a halogen, a precursor or a large ligand, or was on Mo or a silicide.", "In all 26 whole reactions that were checked against tabulated enthalpies (of metal halides, carbonyls and RuO₄), all four methods put the way from the gaseous precursor to the film too far uphill, by a mean 1.6 to 1.9 eV a molecule (47% to 57% of the mean size). Their spread doesn't show this error, and how it's shared among the steps is unknown.", "A random 162 steps were searched again on PET-MAD alone, about three times as hard and from another seed. In rev-vdW-DF2 its top was over 0.1 eV lower (about 14% of a typical barrier) in 24, and that much higher in 11. Only 10 of the lower ones were converged saddles that lead to the products, and those were at most 0.5 eV lower.", "As a test of the program alone, VASP made r²SCAN+rVV10 single points on the same structures for 1099 steps of smaller fragments without spin. Its barriers differed from our DFT code's by a mean 0.004 eV (0.6% of their mean size), and by at most 0.03."], "outcome": "The top is a saddle that was converged on DFT's forces, with a negative curvature along its mode. DFT relaxations from its two sides gave the structures before and after it. Those could stop at 0.05 eV/Å, so either may be a shelf and no true minimum.", "top_above_the_reactants_eV": {"r²SCAN+rVV10": 2.25, "optB88-vdW": 2.03, "RPBE": 1.16}, "reaction_energy_eV": {"r²SCAN+rVV10": -0.28, "optB88-vdW": -0.33, "RPBE": -1.22, "signs": "agree"}, "rates": {"about": "By transition-state theory, at kT/h over the highest in free energy of the top and the two sides, with no tunnelling, diffusion or count of equivalent paths. Where two fragments meet, a constant is per site, and is to be multiplied by both coverages. The adsorbate's atoms vibrate harmonically on a rigid slab, with imaginary modes and those under 50 cm⁻¹ raised to that, which understates the entropy of what is loosely bound.", "°C": [200, 300, 400], "forward": {"rev-vdW-DF2_zero_point_change_to_the_top_eV": -0.02, "rev-vdW-DF2_prefactor_over_the_top_at_300_°C_per_s": "3.7e+13", "log10_rate_constant_per_s": {"rev-vdW-DF2": [-6.8, -3.3, -0.8], "r²SCAN+rVV10": [-10.1, -6.0, -3.1], "optB88-vdW": [-7.9, -4.1, -1.5], "RPBE": [1.5, 3.6, 5.1], "range": [11.6, 9.6, 8.2], "range_without_RPBE": [3.3, 2.7, 2.3]}}, "backward": {"rev-vdW-DF2_zero_point_change_to_the_top_eV": -0.06, "rev-vdW-DF2_prefactor_over_the_top_at_300_°C_per_s": "1.2e+13", "log10_rate_constant_per_s": {"rev-vdW-DF2": [-9.4, -5.4, -2.7], "r²SCAN+rVV10": [-13.2, -8.6, -5.3], "optB88-vdW": [-11.5, -7.2, -4.1], "RPBE": [-11.7, -7.3, -4.3], "range": [3.8, 3.2, 2.6], "range_without_RPBE": [3.8, 3.2, 2.6]}}}, "in_rev-vdW-DF2": {"apart": {"Hf(CH3O)(MeCp)2(CH3)(NH3)*": "Hf to 4 Hf and 1 N; C to 1 Hf (×5); H to 1 Hf; O to 1 Hf", "Hf(CH3O)(MeCp)2(CH3)(NH2)*": "C to 1 Hf (×2); H to 1 Hf (×3); O to 1 Hf; N to 1 Hf", "H*": "H to 1 Hf"}, "along_the_path": {"before": {"eV_against_the_top_on_the_structures_mesh": -0.5, "parting_N37–H39_Å": 1.05, "bonded": "Hf to 1 Hf; H to 1 Hf; C to 1 Hf; O to 1 Hf"}, "top": {"eV_against_the_top_on_the_structures_mesh": 0.0, "parting_N37–H39_Å": 1.46, "bonded": "Hf to 2 Hf; C to 1 Hf (×2); H to 1 Hf; O to 1 Hf; H to 1 N"}, "after": {"eV_against_the_top_on_the_structures_mesh": -0.04, "parting_N37–H39_Å": 1.78, "bonded": "Hf to 2 Hf; C to 1 Hf (×3); H to 1 Hf; O to 1 Hf; H to 1 N"}}, "at_the_top": {"bonds_to_the_slab_Å": {"Hf1–Hf(s)": [3.7, 3.72], "C2–Hf(s)": [2.86], "H3–Hf(s)": [2.25], "C24–Hf(s)": [2.67], "O36–Hf(s)": [2.27], "H39–N(s)": [1.22]}, "own_bonds_Å": {"Hf1–C2": 2.31, "Hf1–C10": 2.54, "C6–C10": 1.5, "Hf1–C11": 2.53, "C10–C11": 1.43, "Hf1–C13": 2.52, "C11–C13": 1.42, "Hf1–C15": 2.51, "C13–C15": 1.42, "Hf1–C17": 2.5, "C10–C17": 1.42, "C15–C17": 1.42, "C19–C23": 1.5, "C23–C24": 1.42, "Hf1–C26": 2.49, "C24–C26": 1.45, "Hf1–H27": 2.16, "C26–C28": 1.43, "C23–C30": 1.41, "C28–C30": 1.41, "Hf1–O36": 2.1, "C32–O36": 1.43, "Hf1–N37": 2.21}, "bader_charge_e": -0.72, "bader_charges_e": {"Hf1": 2.14, "C2": -0.54, "C6": 0.04, "C10": -0.13, "C11": -0.17, "C13": -0.14, "C15": -0.15, "C17": -0.16, "C19": 0.01, "C23": -0.04, "C26": -0.31, "C28": -0.16, "C30": -0.08, "C32": 0.46, "O36": -1.21, "N37": -1.22}, "work_function_eV": {"clean": 2.87, "with_it": 2.54}, "d_band_centre_of_the_bonded_atoms_when_clean_eV": 1.44, "largest_move_of_a_slab_atom_Å": 0.15, "wavenumbers_cm-1": "819i 38 43 48 62 69 75 78 82 90 96 106 112 122 132 145 158 170 179 215 235 248 252 257 268 273 290 308 331 331 339 382 392 414 437 492 512 588 599 601 608 610 614 625 651 654 687 734 789 798 803 821 839 842 887 892 925 952 963 971 979 985 1004 1011 1032 1033 1045 1066 1089 1119 1124 1130 1187 1208 1218 1225 1227 1234 1319 1335 1342 1348 1353 1368 1385 1392 1393 1402 1419 1422 1426 1435 1451 1452 1456 1472 1480 1493 2652 2790 2856 2870 2879 2922 2937 2939 2971 2984 2986 3008 3012 3040 3068 3085 3118 3123 3135 3147 3303 3381", "structure_Å": "Hf1 0.00 0.00 3.31; C2 -0.47 2.18 2.75; H3 -0.21 2.80 1.85; H4 0.17 2.68 3.51; H5 -1.51 2.46 2.98; C6 2.32 -1.26 5.73; H7 3.11 -0.56 5.43; H8 2.44 -2.18 5.14; H9 2.50 -1.53 6.79; C10 0.96 -0.65 5.57; C11 -0.28 -1.32 5.45; H12 -0.43 -2.40 5.40; C13 -1.33 -0.36 5.42; H14 -2.39 -0.57 5.31; C15 -0.74 0.92 5.52; H16 -1.26 1.87 5.51; C17 0.67 0.74 5.60; H18 1.41 1.54 5.68; C19 -4.84 -3.14 3.23; H20 -4.97 -3.33 4.31; H21 -5.87 -3.08 2.81; H22 -4.35 -4.03 2.80; C23 -4.05 -1.89 2.96; C24 -2.70 -1.83 2.56; H25 -2.00 -2.68 2.58; C26 -2.32 -0.44 2.50; H27 -1.54 -0.06 1.80; C28 -3.49 0.33 2.75; H29 -3.55 1.42 2.80; C30 -4.54 -0.57 3.06; H31 -5.56 -0.29 3.34; C32 0.91 -3.02 2.78; H33 0.81 -3.07 3.87; H34 1.97 -3.20 2.51; H35 0.28 -3.82 2.35; O36 0.50 -1.75 2.26; N37 2.03 0.60 2.69; H38 2.32 1.55 2.97; H39 1.93 0.51 1.25; H40 2.78 -0.02 3.01; Hf(s) -0.24 1.60 -0.04; Hf(s) 0.54 -1.56 0.00; Hf(s) -2.57 -2.32 -0.07; N(s) 1.78 0.41 0.04"}}, "notes": ["Whatever has over nine atoms other than H is in a wider cell than the rest. Each energy is taken against its own cell's clean slab."], "run_times": ["a search for a fragment's poses with the learned potential PET-MAD (160 atoms): 2,504 s on 16 vCPUs (Intel Xeon).", "a search for a step's saddles with the learned potential PET-MAD, 2 runs (160 atoms): 4,017 to 5,324 s each on 16 vCPUs (AMD EPYC, Intel Xeon).", "rev-vdW-DF2 search for a saddle and its ends in our DFT code, with the learned potential PET-MAD choosing the steps, 4 runs (160 atoms): 3,857 to 33,818 s each on 16 vCPUs (AMD EPYC, Intel Xeon).", "rev-vdW-DF2 relaxation of a slab in our DFT code (120 atoms): 125 s on 16 vCPUs (AMD EPYC).", "a run of our DFT code that needed more memory, 8 runs (120 to 160 atoms): 345 to 2,033 s each on 16 vCPUs (AMD EPYC, Intel Xeon).", "rev-vdW-DF2 single point on a slab in our DFT code, with a search for lower electronic states, 2 runs (120 to 160 atoms): 575 to 1,102 s each on 32 vCPUs (AMD EPYC, Intel Xeon).", "r²SCAN+rVV10 single point on a slab in our DFT code, with a search for lower electronic states, 2 runs (120 to 160 atoms): 994 to 2,438 s each on 16 vCPUs (Intel Xeon).", "optB88-vdW single point on a slab in our DFT code, with a search for lower electronic states, 2 runs (120 to 160 atoms): 294 to 323 s each on 16 vCPUs (AMD EPYC, Intel Xeon).", "RPBE single point on a slab in our DFT code, with a search for lower electronic states, 2 runs (120 to 160 atoms): 151 to 226 s each on 16 vCPUs (AMD EPYC, Intel Xeon).", "rev-vdW-DF2 single point on a slab in our DFT code, with a search for lower electronic states (120 atoms): 122 s on 16 vCPUs (AMD EPYC).", "searches for saddles and their ends with a learned potential, and not DFT (160 atoms): 35 s on one shared H100.", "rev-vdW-DF2 force constants of an adsorbate by finite differences in our DFT code, 7 runs (160 atoms): 1,668 to 4,152 s each on 32 vCPUs (AMD EPYC, Intel Xeon)."]}